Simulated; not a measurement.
{"formula": "Ba3GaSb3", "space_group": "Cmce", "property": "orbital make-up of the electronic states", "method": {"name": "r²SCAN+rVV10, with Löwdin's projections of the states", "program": "our DFT code", "known_error": "In our tests on 61 crystals, our DFT code and VASP agreed within 0.05 eV on a centre and 1 point on a share nine times in ten, but another choice of orbitals often changes a share by 10 to 60% of itself, and typically moves a centre by 0.1 eV, or by 0.3 for an early metal's d and 0.7 for a metal's p."}, "notes": ["Our DFT code projects the states on free atoms' orbitals, made orthogonal by Löwdin's method, and our own script averages over energy, so counts and shares are approximate.", "A shell's centre is the mean energy of the middle 80% of its filled states, over all its element's atoms, and its marks are the means around their 10% and 90% points. Its count includes its share of the bonds, so a formally empty shell has one too.", "Energies are from the valence-band top, and states are counted down to −17 eV. A shell may have gaps between its marks, so its centre is a mean and needn't be a level. Weight in a distant band can pull a mark far out, and the centre too.", "The shares of the highest filled and the lowest empty state are means over any states that are degenerate with them. Those within 0.3 eV can differ, since a flatter band nearby can outweigh that state.", "The rest of the states lies in shells that aren't named, such as most elements' outer s, or in no orbital, as between the atoms. Most metals' empty p shells aren't projected on, so their neighbours' counts and shares take in part of that weight.", "The empty d shell of Ba is projected on for the shares, and not for the counts.", "The d shell of Ba is wide enough to take in part of the neighbours' states, so its weight in the filled states can be too high.", "These states are calculated without spin–orbit coupling, which would split Ba 5p and Sb 5p, and could mix or swap the make-up of the band edges.", "The remaining notes are on the crystal's structure and ground state.", "The ground state's band edges weren't searched for again with spin–orbit coupling, so its gap with that may be too wide. The ground state's two gaps alone don't show whether spin–orbit coupling has inverted the bands.", "With spin–orbit coupling a gap in r²SCAN+rVV10 is usually too narrow, unless the bands are inverted, so it needn't be nearer the real one than the gap without."], "caution": "The crystal's structure or ground state is in some doubt; see the notes after the results.", "values": {"filled_shells": {"Ba 5p": {"electrons_per_atom": 6.0, "centre_eV": -13.54, "lower_mark_eV": -13.7, "upper_mark_eV": -13.3}, "Ga 4s": {"electrons_per_atom": 1.2, "centre_eV": -6.75, "lower_mark_eV": -10.2, "upper_mark_eV": -4.8}, "Ga 4p": {"electrons_per_atom": 2.2, "centre_eV": null, "lower_mark_eV": null, "upper_mark_eV": -1.6}, "Sb 5s": {"electrons_per_atom": 1.7, "centre_eV": -8.38, "lower_mark_eV": -9.7, "upper_mark_eV": -5.8}, "Sb 5p": {"electrons_per_atom": 4.5, "centre_eV": -1.41, "lower_mark_eV": -3.7, "upper_mark_eV": -0.4}}, "shares_within_0.3_eV_of_the_valence_band_top_percent": {"Sb 5p": 83, "Ba 5d": 12, "Ga 4p": 1, "the rest": 4}, "shares_within_0.3_eV_of_the_conduction_band_bottom_percent": {"Ba 5d": 55, "Sb 5p": 25, "Ga 4s": 9, "Ga 4p": 2, "Sb 5s": 1, "the rest": 7}, "shares_of_the_highest_filled_state_percent": {"Sb 5p": 91, "Ba 5d": 5, "the rest": 3}, "shares_of_the_lowest_empty_state_percent": {"Ba 5d": 59, "Sb 5p": 23, "Ga 4s": 9, "Sb 5s": 1, "Ga 4p": 1, "the rest": 7}}, "structure": {"cell": {"a": 21.174, "b": 7.173, "c": 14.106}, "sites": [["Ba", "8f", 0, 0.192, 0.1448], ["Ba", "16g", 0.1734, 0.1996, 0.8719], ["Ga", "8d", 0.4135, 0, 0], ["Sb", "8f", 0, 0.2018, 0.3975], ["Sb", "16g", 0.1597, 0.2033, 0.6205]], "relaxed_in": "r²SCAN+rVV10", "starting_structure": "a calculated one from the Alexandria database"}, "ground_state": {"method": "r²SCAN+rVV10", "program": "our DFT code", "energy_above_hull_meV_per_atom": 0, "magnetic_order": "none"}, "notes_on_the_results": {"notes": ["Part of Ga 4p lies far down, among the s bands, which pull its lower mark down to −9.9 eV, and can pull its centre too, which comes out at −4.09 eV, so neither is given as a value.", "The highest energy at which Ba 5p holds most of the states is −13.37 eV, and the next band begins 3.20 eV above that.", "The remaining notes are on the crystal's structure and ground state.", "In r²SCAN+rVV10, a gap as narrow as this crystal's is often half the real one, or less."]}, "run_times": {"this_property": ["Our DFT code, r²SCAN+rVV10 single point with density of states, 2 runs (28 atoms, 75 k-points, 256-point k-mesh for the density of states): 2.3 to 3.1 min each on 16 vCPUs (AMD EPYC).", "Of these, the runs added for the analysis of the shells (methods run: r²SCAN+rVV10) used 37 vCPU-minutes.", "Of these, the runs added for the analysis of the band edges (methods run: r²SCAN+rVV10) used 49 vCPU-minutes.", "A calculation may also rest on runs that weren't added for it."]}}